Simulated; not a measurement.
{"formula": "CrPd2Au6", "space_group": "C2/m", "property": "magnetic ground state among collinear orders", "method": {"name": "r²SCAN", "program": "dft", "known_error": "On metals of V to Ni other than oxides and halides in our tests, it told rightly whether a magnet has a net moment or is an antiferromagnet in 82 of 96, made strong magnets' net moments 14% too large on average, and gave moments to 13 of 22 that have no magnetic order. Its competing phases and elements may have used any of our builds. Put on one zero, their energies agreed within 0.13 meV per atom in nine of ten, but about one magnetic run in fifty ended in another state."}, "notes": ["The moments are spins alone, and a site's is that within a sphere whose radius is about 0.4 of its atom's shortest bond.", "The values with spin–orbit coupling rest on a further run, with no atom moved and the spins started along c. All the others leave it out.", "Plain r²SCAN's moments in the antiferromagnetic metals that we tested were about right where the measured ones are large, but 1 to 2 μB too high where those are about 2 μB or less. Plain r²SCAN also gives moments, small or large, to many metals that have no magnetic order."], "caution": "Some of these results are doubtful; see the notes after them.", "values": {"magnetic_order": "antiferromagnetic", "kind_of_order_is_decided_in_this_method": true, "net_moment_μB_per_formula_unit": 0.0, "site_moments_μB": {"Cr": [3.69, -3.69]}, "with_spin_orbit": {"sizes_of_spin_moments_μB": {"Cr": 3.68}}, "without_it_on_the_same_k_points": {"sizes_of_spin_moments_μB": {"Cr": 3.69}}, "list_of_orders": [{"order": "the ground state's order (spins opposed in all of the Cr–Cr pairs at 4.03 Å, half at 6.41 Å and none at 6.44 Å)", "energy_meV_per_magnetic_atom": -44}, {"order": "spins opposed in none of the Cr–Cr pairs at 4.03 Å, none at 6.41 Å and all at 6.44 Å", "energy_meV_per_magnetic_atom": -36}, {"order": "spins opposed in all of the Cr–Cr pairs at 4.03 Å, half at 6.41 Å and all at 6.44 Å", "energy_meV_per_magnetic_atom": -28}, {"order": "parallel spins", "energy_meV_per_magnetic_atom": 0}]}, "structure": {"cell": {"a": 12.226, "b": 4.005, "c": 6.456, "beta": 108.51}, "sites": [["Cr", "2a", 0, 0, 0], ["Pd", "4i", 0.4456, 0, 0.6691], ["Au", "4i", 0.1082, 0, 0.6689], ["Au", "4i", 0.2204, 0, 0.3327], ["Au", "4i", 0.3391, 0, 0.9979]], "relaxed_in": "r²SCAN", "starting_structure": "a calculated one from the Alexandria database"}, "ground_state": {"method": "r²SCAN", "program": "dft", "energy_above_hull_meV_per_atom": 0}, "notes_on_the_results": {"notes": ["By their coarse meshes of k-points, the list's energies can be several meV off.", "Spins are opposed in all of the Cr–Cr pairs at 4.00 Å. The spins form alternating (110) layers, 3.8 Å apart.", "This is the lowest state found from six collinear starts. The list's distances and energies, per Cr, are from rougher runs with fewer k-points, on the structure relaxed from parallel spins. With the two compared states relaxed and with the full k-points, this state lies 23 meV per Cr below parallel spins. The list leaves out further states, from +29 up."]}}